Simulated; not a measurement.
{"subject": "Diffusion of one Mo adatom on Cu(100) with Ru in a quarter of its top layer", "series": ["Adatoms on Cu(100) with Ru in a quarter of its top layer, in which the adatom changes", "Mo adatoms on Cu(100), with a solute in a quarter of its top layer, in which the solute changes"], "substrate": "The cell has Cu₇₆Ru₄ and one adatom, in 10.08 × 10.08 Å at 90°, and is 22.6 Å high. It was cut from the fcc crystal (a = 3.564 Å in PBEsol), with close-packed rows along x, and its lowest 32 atoms are held. The added element's arrangement is a chosen model, p(2×2), and wasn't compared with others, such as mixed, clustered or misfitted ones. The clean slab was relaxed in each semilocal method, also from one random shake, which found nothing lower by over 0.02 eV. No other reconstruction was tried, whatever the real face does.", "method": {"PBEsol": "Plane-wave PAW in the DFT code, with a cutoff of 420 eV (the middle of a smooth one), 3 × 3 k-points centred on Γ, Gaussian smearing of 0.15 eV extrapolated to zero, and a dipole correction. Spin is collinear, with a free moment. Each site and saddle is converged to 0.03 eV/Å on DFT's own forces, and each saddle's DFT curvature along its path is negative or nearly zero, unless a doubt says otherwise. Forces had an SCF tolerance of 1e-6 eV an atom, which is looser than the default. Each energy had the default, and the program's search for lower electronic states. In a magnetic slab that search keeps the order of the slab's moments.", "r²SCAN+rVV10": "Converged in the same way at its own lattice constant (-0.1%), with a cutoff of 450 eV. PBEsol's points didn't give its barriers, so it had a search of its own, from those paths.", "RPBE": "Converged in the same way at its own lattice constant (+3.1%), with a cutoff of 420 eV. Its points began at PBEsol's, and it had no search of its own for other sites or paths.", "search": "The learned potential PET-MAD-S v1.6.0, corrected to this case's 40 PBEsol points, proposed the structures. From 9 unlike places it found 3 sites and traced 6 paths between sites, and 6 exchanges with one surface atom, of which DFT followed the lowest if it came within about 0.6 eV of the hops. Every energy here is DFT's, but which sites a saddle joins, and the stability of each point in other directions, rest on that corrected potential.", "left_out": "The energies have no zero-point or thermal part, and no spin–orbit coupling. The cell is neutral, and the surface has no defects but those named."}, "known_errors": ["No measurement on a strained, capped, alloyed or partly covered metal was compared. Against 87 measured barriers on flat faces, mostly of metals, r²SCAN+rVV10's median error is 26% (0.08 eV), more often too high than too low, which misses our mark of 20%. Between cases that share an adatom or a substrate and differ by over 0.1 eV, it has the right order in 169 of 186 pairs, with a mean error of 47% of the mean difference. The measurements have errors too, and those of different laboratories sometimes differ severalfold. On the 67 that all three have, the median errors are 25% in r²SCAN+rVV10, 26% in PBEsol and 19% in RPBE.", "Against 26 measured adsorption energies of metal atoms, nearly all on metals, r²SCAN+rVV10's median error is 26% (0.53 eV; always guessing the measured median gives 15%), and it binds too strongly in 21. That misses our mark of 10%.", "A harder search from other starts, begun on another potential, was made for 24 random cases of this sort. It changed none of 31 barriers by over 0.03 eV, and 2 more had a value in only one of the searches. Rearranged structures are only met by chance, and it met one over 0.1 eV below the usual search's lowest in 1 of those cases. In one its lowest site was 1.6 eV (20%) higher.", "In 15 random cases on flat metals, two more layers with a finer k-mesh and more vacuum changed barriers by a mean of 0.01 eV (2% of their mean size) and at most 0.03 eV, and adsorption energies by a mean of 0.04 eV (1% or less of their mean size) and at most 0.14 eV. In 1 case the larger cell gave no barrier. In one more the two cells' lowest sites were unlike structures, 2.8 eV apart.", "In 11 random cases on flat metals, a wider cell changed barriers by a mean of 0.01 eV (3% of their mean size) and at most 0.07 eV, and adsorption energies by a mean of 0.04 eV (1% of their mean size) and at most 0.11 eV. In one more the two cells' lowest sites were unlike structures, 1.1 eV apart."], "meanings": "An adsorption energy is from the clean slab and the free atom, and is negative where the atom binds. A barrier for hopping is the highest saddle on the lowest route that was found from the adatom's lowest site to a copy of it, less that site's energy. A structure counts as rearranged, and not as a site, if an atom of the slab has left its place, or if the adatom lies over 2 Å below where it would touch the slab from above (by covalent radii). In an exchange the adatom takes a surface atom's place, and that atom becomes the adatom. Its barrier also counts from the lowest site.", "doubts": ["Some of these results are doubtful; see the notes after them."], "energies_eV": {"barrier for hopping, in the easiest direction": {"PBEsol": 1.041, "r²SCAN+rVV10": 1.032, "RPBE": 0.957}, "barrier for exchange with a surface atom": {"PBEsol": 0.34, "r²SCAN+rVV10": 0.363, "RPBE": 0.299}, "adsorption energy": {"PBEsol": -5.11, "r²SCAN+rVV10": -4.029, "RPBE": -3.876}, "energy after an exchange, from the adatom's lowest site": {"PBEsol": -1.186}, "adsorption energy in the rearranged structure": {"PBEsol": -6.109}}, "agreement_between_methods": ["The barrier for hopping spans 0.084 eV among these 3 methods, or 8% of their mean size.", "The adsorption energy spans 1.234 eV among these 3 methods, or 28% of their mean size.", "Of the easiest hop and exchange, exchange is lower in PBEsol, r²SCAN+rVV10 and RPBE.", "They agree on the sign of each energy that more than one of them gives."], "routes_in_PBEsol": {"barrier for hopping, in the easiest direction": "Routes of this height span the whole plane. On the corrected potential one of them has 6 moves, of 0.4, 1.7, 1.7, 0.5, 1.4 and 0.4 Å, and advances by (0.0, -5.0) Å.", "barrier for exchange with a surface atom": "On the corrected potential the Cu atom that is pushed out ends 2.9 Å from where the adatom was."}, "sites_and_saddles_in_PBEsol": {"lowest site": {"place": "0.3 Å from a fourfold hollow", "nearest_neighbours_A": "1 Ru at 2.12", "height_over_the_clean_slab's_outermost_atom_A": 1.55, "most_displaced_atom_of_the_slab": "Ru, by 0.14 Å", "adatom's_Bader_charge_e": 0.47, "adatom's_Hirshfeld_moment_muB": 0.88, "cell's_moment_muB": 1.5, "change_in_the_work_function_eV": -0.66, "atoms_around_the_adatom_A": "Mo 0.00 0.00 0.00; Ru 1.10 1.10 -1.43; Cu -1.56 1.11 -1.54; Cu 1.11 -1.56 -1.54; Cu -1.48 -1.48 -1.51; Cu -0.19 -0.19 -3.30; Cu 3.60 1.04 -1.60; Cu 1.04 3.60 -1.60; Cu 2.33 -0.20 -3.34; Cu -0.20 2.33 -3.34; Cu -1.47 3.60 -1.58; Cu 3.60 -1.47 -1.58"}, "saddle of the hop": {"energy_over_the_lowest_site_eV": 1.041, "nearest_neighbours_A": "1 Ru at 2.20, 1 Cu at 2.30", "height_over_the_clean_slab's_outermost_atom_A": 1.35, "most_displaced_atom_of_the_slab": "Cu, by 0.79 Å", "adatom's_Bader_charge_e": 0.49, "adatom's_Hirshfeld_moment_muB": 0.71, "cell's_moment_muB": 1.35, "change_in_the_work_function_eV": -0.53, "adatom's_rough_share_of_the_motion_along_the_path": 0.46, "atoms_around_the_adatom_A": "Mo 0.00 0.00 0.00; Ru 0.55 1.79 -1.17; Cu 0.49 -0.51 -2.19; Cu -2.05 -0.71 -1.32; Ru 0.38 -2.61 -1.13; Cu -2.00 1.81 -1.24; Cu 2.79 -0.58 -1.35; Cu -0.93 0.84 -3.27; Cu 3.06 1.95 -1.34; Cu 1.88 0.87 -3.29; Cu -0.93 -1.96 -3.24; Cu -2.08 -3.20 -1.31"}, "saddle of the exchange": {"energy_over_the_lowest_site_eV": 0.34, "nearest_neighbours_A": "1 Ru at 2.13, 1 Cu at 2.42", "height_over_the_clean_slab's_outermost_atom_A": 1.32, "most_displaced_atom_of_the_slab": "Cu, by 1.22 Å, with its neighbours 1 Cu at 2.38, 1 Cu at 2.45, 1 Mo at 2.46, 1 Cu at 2.46, 1 Ru at 2.56, 1 Cu at 2.64 Å", "adatom's_Bader_charge_e": 0.52, "adatom's_Hirshfeld_moment_muB": 0.87, "cell's_moment_muB": 1.45, "change_in_the_work_function_eV": -0.48, "adatom's_rough_share_of_the_motion_along_the_path": 0.29, "atoms_around_the_adatom_A": "Mo 0.00 0.00 0.00; Ru 1.58 0.77 -1.20; Cu -1.62 -1.29 -1.25; Cu -1.06 1.95 -1.07; Cu 1.17 -1.87 -1.24; Cu 0.12 -0.46 -3.01; Ru -3.26 0.67 -1.32; Cu -0.89 -3.44 -0.95; Cu 0.26 2.02 -3.16; Cu 1.34 3.26 -1.34; Cu -2.36 -0.46 -3.31; Cu 2.69 -0.51 -3.09"}, "end of the exchange": {"energy_over_the_lowest_site_eV": -1.186, "nearest_neighbours_A": "1 Ru at 2.32, 1 Ru at 2.35, 1 Cu at 2.46, 1 Cu at 2.50, 1 Cu at 2.53, 1 Cu at 2.55", "height_over_the_clean_slab's_outermost_atom_A": 0.18, "most_displaced_atom_of_the_slab": "Cu, by 2.31 Å, with its neighbours 1 Cu at 2.35, 1 Mo at 2.46, 1 Cu at 2.47, 1 Ru at 2.79 Å", "adatom's_Bader_charge_e": 0.68, "adatom's_Hirshfeld_moment_muB": 0.0, "change_in_the_work_function_eV": -0.27, "atoms_around_the_adatom_A": "Mo 0.00 0.00 0.00; Ru 2.14 0.89 -0.09; Ru -2.20 0.84 -0.02; Cu -1.34 -1.20 1.68; Cu 1.21 -0.43 -2.14; Cu -1.34 -0.45 -2.09; Cu -0.05 2.54 0.09; Cu -0.06 -2.69 0.18; Cu 2.30 -1.64 -0.19; Cu -2.59 -1.68 -0.25; Cu 1.16 2.11 -2.04; Cu -1.31 2.09 -2.02; Cu 1.14 -2.92 -2.01; Cu -1.33 -2.95 -2.01; Cu -0.08 0.86 -3.81; Cu 2.29 3.44 -0.20; Cu 3.68 -0.38 -1.90; Cu -0.09 -1.69 -3.80; Cu -2.42 3.40 -0.19"}, "rearranged structure": {"energy_over_the_lowest_site_eV": -0.998, "nearest_neighbours_A": "2 Ru at 2.32, 1 Cu at 2.55, 1 Cu at 2.57, 1 Cu at 2.59, 3 Cu at 2.61", "height_over_the_clean_slab's_outermost_atom_A": 0.05, "most_displaced_atom_of_the_slab": "Cu, by 2.56 Å, with its neighbours 1 Cu at 2.46, 3 Cu at 2.51, 1 Cu at 2.52, 2 Cu at 2.55, 1 Mo at 2.57 Å", "adatom's_Bader_charge_e": 0.55, "adatom's_Hirshfeld_moment_muB": 0.0, "change_in_the_work_function_eV": -0.28, "atoms_around_the_adatom_A": "Mo 0.00 0.00 0.00; Ru -2.32 0.04 0.10; Ru 2.32 0.02 0.09; Cu 0.07 -2.55 -0.07; Cu 0.00 2.57 -0.07; Cu -1.25 -1.27 -1.88; Cu 1.27 -1.27 -1.89; Cu 1.26 1.29 -1.88; Cu -1.25 1.29 -1.89; Cu -2.52 -2.49 -0.05; Cu 2.51 2.54 -0.08; Cu 2.55 -2.51 -0.08; Cu -2.51 2.55 -0.09; Cu 0.01 0.01 -3.64"}}, "in_the_other_searches": {"r²SCAN+rVV10": {"lowest site": {"place": "0.3 Å from a fourfold hollow", "nearest_neighbours_A": "1 Ru at 2.13", "size_of_the_adatom's_moment_muB": 1.74}, "saddle of the easiest hop": {"nearest_neighbours_A": "1 Ru at 2.27, 1 Cu at 2.33, 1 Ru at 2.61", "size_of_the_adatom's_moment_muB": 1.55}}}, "clean_surface": {"work_function_eV": {"PBEsol": 4.93, "r²SCAN+rVV10": 4.81, "RPBE": 4.58}, "top_layer's_d_band_centre_from_the_Fermi_level_eV": {"PBEsol": {"Cu": -2.27, "Ru": -0.93}}, "largest_Hirshfeld_moment_of_an_atom_muB": {"PBEsol": 0.0, "r²SCAN+rVV10": 1.46, "RPBE": 0.95}}, "free_atom": {"moment_muB": {"PBEsol": 6.0, "r²SCAN+rVV10": 6.0, "RPBE": 6.0}}, "notes_on_the_results": {"doubts": ["The search in r²SCAN+rVV10 ended with a site or path that DFT hadn't converged and that might change a barrier.", "The search met a structure in which the atom has gone beneath the surface, or displaced or reacted with its atoms, and which is 1.00 eV lower in PBEsol and 0.69 eV lower in r²SCAN+rVV10. So any barriers are those of a metastable adatom, and the barrier to that structure, which wasn't calculated, may be lower.", "In r²SCAN+rVV10 a path between sites that is lower than the hop leads down into a rearranged structure, on the corrected potential. It wasn't counted as a hop, so the atom may well sink or react before it hops, and no rates are given.", "The clean slab is magnetic in r²SCAN+rVV10 (up to 1.46 μB on an atom) and RPBE (up to 0.95 μB on an atom), but not in PBEsol. That magnetism may be an error of the functional, which its values then carry."]}, "run_times": ["r²SCAN+rVV10 relaxation of a bulk metal in the DFT code (1 atoms): 8 s on 8 vCPUs (AMD EPYC).", "r²SCAN+rVV10 relaxation of a clean slab (80 atoms): 1,032 s on 16 vCPUs (AMD EPYC).", "PBEsol relaxation of a bulk metal in the DFT code (1 atoms): 7 s on 8 vCPUs (AMD EPYC).", "PBEsol relaxation of a clean slab, 2 runs (80 atoms): 104 to 1,097 s each on 16 vCPUs (AMD EPYC).", "search for sites and paths on the learned potential PET-MAD-S v1.6.0 (81 atoms): 1,032 s on 8 vCPUs (AMD EPYC).", "PBEsol single points that steer the search in the DFT code, 11 runs (81 atoms): 123 to 831 s each on 16 vCPUs (AMD EPYC, AMD EPYC 9755, Intel Xeon).", "search for sites and paths on the learned potential PET-MAD-S v1.6.0, corrected to the DFT points so far, 13 runs (81 atoms): 640 to 1,577 s each on 8 vCPUs (AMD EPYC, Intel Xeon).", "PBEsol points that settle a minimum, and its search for lower states, in the DFT code, 3 runs (81 atoms): 817 to 1,569 s each on 16 vCPUs (AMD EPYC, AMD EPYC 9755).", "PBEsol points that settle a saddle, and its search for lower states, in the DFT code, 3 runs (81 atoms): 1,101 to 2,691 s each on 16 vCPUs (AMD EPYC, AMD EPYC 9755, Intel Xeon).", "PBEsol single point of a clean slab, with the search for lower states, in the DFT code (80 atoms): 1,073 s on 16 vCPUs (AMD EPYC).", "PBEsol states of a free atom in the DFT code (1 atoms): 10 s on 8 vCPUs (AMD EPYC).", "r²SCAN+rVV10 single point of a clean slab, with the search for lower states, in the DFT code (80 atoms): 2,014 s on 16 vCPUs (AMD EPYC).", "r²SCAN+rVV10 states of a free atom in the DFT code (1 atoms): 25 s on 8 vCPUs (AMD EPYC).", "r²SCAN+rVV10 points that settle a minimum, and its search for lower states, in the DFT code, 5 runs (81 atoms): 1,397 to 4,625 s each on 16 vCPUs (AMD EPYC, AMD EPYC 9755, Intel Xeon, Intel Xeon 6975P-C).", "r²SCAN+rVV10 points that settle a saddle, and its search for lower states, in the DFT code, 6 runs (81 atoms): 728 to 7,860 s each on 16 vCPUs (AMD EPYC, AMD EPYC 9R45, Intel Xeon).", "r²SCAN+rVV10 single points that steer the search in the DFT code, 12 runs (81 atoms): 321 to 2,555 s each on 16 vCPUs (AMD EPYC, AMD EPYC 9R45, Intel Xeon, Intel Xeon Platinum 8488C).", "RPBE relaxation of a bulk metal in the DFT code (1 atoms): 6 s on 8 vCPUs (AMD EPYC).", "RPBE relaxation of a clean slab, 2 runs (80 atoms): 112 to 967 s each on 16 vCPUs (AMD EPYC).", "RPBE single point of a clean slab, with the search for lower states, in the DFT code (80 atoms): 1,193 s on 16 vCPUs (AMD EPYC).", "RPBE states of a free atom in the DFT code (1 atoms): 9 s on 8 vCPUs (AMD EPYC).", "RPBE points that settle a minimum, and its search for lower states, in the DFT code (81 atoms): 2,415 s on 16 vCPUs (Intel Xeon).", "RPBE points that settle a saddle, and its search for lower states, in the DFT code, 2 runs (81 atoms): 2,169 to 2,241 s each on 16 vCPUs (Intel Xeon)."]}